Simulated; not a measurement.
{"formula": "Y8GeSe3S3", "space_group": "R-3m", "property": "optical response and colour of a metal", "method": {"name": "r²SCAN", "program": "dft", "known_error": "In our tests on 21 metals, its reflectance near 633 nm missed the measured one by 4 percentage points in the median, but by 19 to 28 in copper, TiN and AuAl₂, and in an earlier test by 38 in VN."}, "notes": ["The spectrum is that of independent particles, without local fields or spin–orbit coupling. The free electrons' damping isn't calculated, but taken as 0.1 eV. The transitions between bands are smeared by 0.1 eV, and their lifetimes, which would smooth peaks and dips, are left out.", "A reflectance is a flat surface's at normal incidence, and the colour is that of its mirror reflection in daylight. They and ε are means over polarisations. The film is free-standing and has that mean ε, and the sunlight is AM1.5G. The sphere is far smaller than the wavelength, and a value for a range is a mean over photon energy.", "The lowest plasmon is taken as the first energy at which ε₁ rises through zero with an ε₂ under 2, or under 5 if that zero is sharp. The strongest peak of energy loss can lie far higher. Over 8 eV ε₁ often grazes zero, so the plasmon can be many eV wide, and another zero could have counted. Its energy hasn't been tested against measurement."], "values": {"unscreened_plasma_energy_of_free_electrons_eV": 2.47, "least_unscreened_plasma_energy_over_polarisations_eV": 2.02, "polarisation_of_plasmon_and_onset": "across c", "lowest_plasmon_eV": 16.64, "interband_onset_eV": null, "reflectance_percent": {"450 nm": 27, "550 nm": 34, "633 nm": 41, "650 nm": 45}, "permittivity_at_633_nm": {"ε1": -1.6, "ε2": 6.2}, "interband_ε2": {"0.5 eV": 67, "0.75 eV": 27, "1 eV": 19, "1.25 eV": 13, "1.5 eV": 12, "2 eV": 6.1, "3 eV": 4.7, "5 eV": 6.3}, "plasmonic_quality_−ε1/ε2_at_633_nm": 0.25, "colour_CIELAB": {"L*": 65, "a*": 4, "b*": 11, "C*": 11}, "sunlight_absorbed_by_an_opaque_piece_percent": 50, "daylight_through_a_10_nm_film_percent": 56, "width_of_hyperbolic_range_eV": 0.0, "absorption_of_a_small_sphere_in_water_um2_per_um3": {"400 to 700 nm": 30, "700 to 1350 nm": 11}, "mean_interband_ε2_from_800_to_2500_nm": 23}, "structure": {"cell": {"a": 7.961, "c": 19.763}, "sites": [["Y", "6c", 0, 0, 0.2575], ["Y", "18h", 0.1642, 0.8358, 0.5878], ["Ge", "3a", 0, 0, 0], ["Se", "9d", 0.5, 0, 0.5], ["S", "9e", 0.5, 0, 0]], "relaxed_in": "r²SCAN", "starting_structure": "a calculated one from the Alexandria database"}, "ground_state": {"method": "r²SCAN", "program": "dft", "energy_above_hull_meV_per_atom": 16, "magnetic_order": "none"}, "notes_on_the_results": {"notes": ["The free electrons' plasma energy is 2.47 eV (2.7 across c and 2.0 along c). The plasmon is given for light polarised across c, where the crystal conducts best. That polarisation's ε₁ first rises through zero at 2.11 eV, but with an ε₂ of 5.2 that is too damped to count as a plasmon. The lowest zero that is sharp, or has little loss, is the plasmon at 16.64 eV.", "Up to 8 eV, the mean ε₂ of the transitions between bands has a local peak of 6.8 at 6.6 eV. For light polarised across c, the ε₂ of the transitions between bands is already over 1 at 0.3 eV, the lowest energy that is looked at, so no onset is given. A clear window, in which it stays under 1 just above the plasmon, is looked for only where the plasmon lies under 5 eV.", "At 633 nm, depending on the polarisation, it reflects 40% across c and 44% along c, a contrast of 4 points.", "Between 0.5 and 5 eV, a small sphere of it in water absorbs with its most prominent peak at 1.89 eV, where its cross-section for each volume is 34 μm² per μm³ and ε is −2.7 + 4.9i for the polarisation that absorbs most. The sphere's plasmon needs ε₁ near −3.5 and a small ε₂.", "From 2.12 eV to 2.38 eV, ε₁ is negative for one polarisation and positive for another, and that is the widest of several such stretches. But to count as hyperbolic it has to be larger in size than ε₂ in both, and no such range is 0.05 eV wide. Within that stretch it comes nearest at 2.34 eV, where ε is 0.30 + 5.2i across c and −0.37 + 6.1i along c."]}, "run_times": {"this_property": ["r²SCAN single point with independent-particle optics (15 atoms, 6×6×6 k-mesh, 226 bands, k·p interpolation between the k-points): 2.7 min on 4 vCPUs (AMD EPYC)."]}}